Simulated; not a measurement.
{"material": "amorphous SiO₂/largely crystalline HfO₂ with an oxide layer of 75% P and 25% Ge", "family": "dipole layers between amorphous silica and largely crystalline hafnia", "design": {"dopant": "P", "codopant": "Ge", "share": 25}, "added_cations_1e14_per_cm2": {"Ge": 1.81, "P": 5.44}, "method": "Learned potentials made this structure. NEP89 quenched the two films, and PET-MAD relaxed them, and then, with every mass set to 25 u, melted the middle of the stack at 5000 K, held it at 3200 K for 4.5 ps, cooled it to 1400 K in 9 ps and then to 100 K, and relaxed it. r²SCAN at 500 eV (PAW, Γ point, dipole correction) then relaxed it for up to 12 steps, towards 0.12 eV/Å. Atoms tagged 0 stayed where the potentials put them, and those tagged 2 moved as one body. The undoped stacks' and crystalline oxides' values were calculated beforehand in the DFT code, with the same PAW files. A threshold shift is the vacuum step of a blank, which is the same stack with a layer of HfO₂, less this stack's. In trials with P alone, no chain of bonds joined the silica to the hafnia in 3 of 16 cells. The shift of such a cell is that of two separate faces with the oxide between them, and not of a bonded gate stack.", "check_against_measurements": "This method missed its check: for six elements, differences between mean shifts were 0.32 V off, where 0.25 was allowed and predicting no change gives 0.44. That supports a large change's direction, and not its size. The other quantities are unchecked. No measured shift was compared for Ge. No measured shift was compared for P.", "limits": "There is no silicon channel, gate metal or fixed charge, and the layer was put at the interface by hand. The potentials have no explicit long-range electrostatics. PET-MAD's energies favour large dipoles more than r²SCAN's do, so it probably exaggerates differences between layers. The slab's free faces can set its gap. The melt's height is fixed by an assumed volume for each oxide, which the added thickness mostly repeats.", "note": "This is one small glass. Its step scatters from glass to glass by 0.6 to 1.2 V, depending on the layer, so only the mean of many is a prediction. A state's shares are as the DFT code divides it among the atoms, and another division would give other shares.", "zero_of_the_shifts": "The blank only adds HfO₂ to HfO₂, which should shift nothing, yet its vacuum step lies 0.26 ± 0.05 V from that of the stack with no layer, for an unknown cause. So the zero of these shifts is unsure by about that much, and those from the blank were mostly more negative than the measured ones. This layer's mean shift is negative from the blank and positive from the stack with no layer, so the calculation doesn't show which way it moves a threshold.", "threshold_shift_of_all_cells_V": {"mean": -0.185, "standard_error": 0.107, "cells": 119, "mean_from_the_stack_with_no_layer": 0.08}, "r2SCAN": {"vacuum_step_hafnia_less_silica_eV": -1.107, "slab_gap_eV": 3.569, "highest_filled_state_shares": {"Si": 0.0, "O": 0.96, "Hf": 0.04, "Ge": 0.0, "P": 0.0}, "lowest_empty_state_shares": {"Si": 0.01, "O": 0.5, "Hf": 0.26, "Ge": 0.2, "P": 0.03}, "threshold_shift_V": -0.914, "largest_force_left_eV_per_angstrom": 0.072, "dopants": {"Ge": {"effective_coordination_number": 4.28, "oxygen_bond_angstrom": 1.781, "share_of_its_oxygens_on_Si": 0.44, "share_of_its_oxygens_on_Hf": 0.11}, "P": {"effective_coordination_number": 3.84, "oxygen_bond_angstrom": 1.533, "share_of_its_oxygens_on_Si": 0.23, "share_of_its_oxygens_on_Hf": 0.41}}, "Si_O_Si_bridges": 42, "oxygens_on_one_Si": 13, "O_O_bonds": 0}, "structure_from_the_learned_potentials": {"cell_angstrom": [10.5, 10.5, 30.0], "elements": "Si O O Si O O Si O O O O O O O O O O O Si Si O Si O O O O Si Si O O Si O O Si Si O Si O Si Si O O O O Si Si O O O O O O O Si Si O O O Si Si Si O O Si O O O Si O O O Si O Hf Hf O Hf O O O Hf O O Hf O O O O O O Hf Hf Hf O O O O Hf O Hf Hf O O Hf Hf O O Hf O Hf Hf O Hf O Hf O Hf O O O O O Hf O O Hf O O O Hf O O O O O O O O O O O Hf O Hf Ge O P O P O O O O P O O O O O O O O O O P P O O P Ge O", "tags": "110110010111001001101111011001000100010100000111100100100011011010001010111222122112212221121211222211121221122221121111221122121121211221221112111111111111111111111111111", "positions_angstrom": [[4.141, 0.78, 13.17], [3.419, 6.85, 9.752], [6.627, 9.704, 5.437], [9.269, 1.85, 11.755], [7.009, 6.187, 12.219], [6.718, 4.893, 7.631], [4.509, 2.993, 8.344], [5.882, 2.93, 9.2], [7.6, 8.615, 7.729], [0.062, 0.94, 12.129], [3.374, 2.1, 13.962], [6.7, 9.862, 9.99], [5.556, 5.339, 5.294], [1.045, 4.351, 5.954], [3.918, 9.543, 9.798], [8.348, 3.036, 8.294], [1.243, 9.675, 5.568], [7.556, 4.678, 10.188], [0.479, 6.163, 10.995], [0.204, 8.68, 6.344], [3.961, 9.788, 13.931], [6.688, 0.012, 11.506], [2.777, 0.553, 12.204], [0.717, 7.555, 10.225], [4.457, 6.346, 7.413], [7.909, 1.078, 11.431], [3.946, 8.132, 10.61], [7.862, 9.688, 6.514], [9.864, 2.401, 6.257], [0.974, 4.833, 10.234], [4.021, 10.445, 8.454], [7.293, 3.114, 5.846], [2.915, 6.08, 5.321], [0.701, 3.264, 9.895], [3.371, 5.82, 8.476], [4.822, 3.277, 6.764], [7.117, 3.914, 8.875], [9.205, 9.317, 9.874], [1.555, 5.878, 6.21], [7.899, 6.066, 10.904], [3.652, 4.265, 8.894], [3.831, 10.454, 5.333], [1.917, 5.953, 7.791], [3.85, 1.557, 8.543], [6.113, 4.17, 6.292], [1.488, 0.816, 11.313], [5.394, 7.844, 11.157], [9.441, 6.042, 11.386], [5.283, 0.732, 11.959], [1.891, 1.73, 6.186], [5.171, 9.845, 7.472], [1.755, 2.256, 10.59], [8.015, 0.734, 7.002], [0.844, 2.901, 6.691], [0.117, 9.529, 17.813], [9.223, 9.119, 5.836], [2.683, 10.059, 7.618], [0.941, 3.118, 8.304], [0.258, 8.989, 9.564], [7.751, 8.787, 9.349], [2.395, 0.167, 6.131], [2.442, 7.874, 14.445], [5.595, 1.101, 14.421], [8.362, 2.306, 6.823], [1.19, 10.144, 10.207], [4.749, 7.971, 5.414], [0.517, 7.113, 5.953], [4.431, 6.442, 5.799], [7.66, 7.263, 9.86], [0.293, 8.938, 7.951], [9.761, 2.836, 10.554], [5.069, 9.499, 5.873], [10.407, 3.78, 20.964], [0.442, 5.584, 20.068], [2.839, 4.41, 17.957], [3.8, 9.111, 22.887], [4.917, 7.363, 23.176], [6.282, 0.36, 24.648], [2.794, 1.18, 19.973], [3.798, 5.616, 22.887], [4.915, 0.362, 23.173], [6.393, 2.042, 19.187], [0.213, 4.109, 13.315], [7.581, 9.105, 24.276], [3.8, 2.114, 22.885], [1.052, 2.799, 18.402], [9.05, 5.609, 22.888], [6.326, 2.106, 22.69], [8.725, 0.356, 24.698], [2.04, 7.174, 20.438], [0.908, 1.883, 16.65], [2.332, 9.11, 24.28], [4.64, 7.317, 17.838], [3.476, 3.863, 24.7], [10.172, 0.473, 17.341], [4.862, 7.373, 21.129], [8.725, 3.854, 24.697], [4.915, 3.864, 23.173], [8.73, 7.357, 24.704], [7.577, 2.105, 24.274], [1.009, 2.146, 20.432], [6.602, 7.537, 19.096], [7.273, 9.513, 15.732], [2.329, 2.112, 24.275], [3.245, 10.366, 18.179], [1.033, 3.862, 24.649], [9.052, 9.105, 22.887], [0.792, 8.853, 20.626], [7.359, 7.457, 14.283], [10.169, 7.357, 23.179], [10.165, 3.857, 23.174], [1.08, 9.1, 22.696], [7.58, 5.606, 24.276], [7.134, 10.164, 19.062], [5.884, 9.023, 20.497], [3.481, 7.364, 24.706], [3.58, 5.799, 20.772], [10.091, 7.328, 21.03], [9.217, 5.652, 19.073], [5.124, 0.325, 21.001], [6.328, 9.103, 22.692], [6.288, 7.357, 24.65], [4.592, 2.232, 20.216], [4.302, 5.668, 18.945], [6.283, 3.86, 24.648], [2.329, 5.612, 24.279], [4.645, 3.984, 21.1], [1.076, 2.106, 22.692], [2.222, 4.419, 20.045], [1.806, 7.101, 16.353], [6.328, 5.607, 22.691], [0.137, 0.382, 20.936], [1.078, 5.606, 22.694], [3.996, 2.868, 18.447], [1.452, 9.645, 18.818], [3.476, 0.363, 24.698], [9.049, 2.104, 22.884], [4.433, 8.981, 19.134], [1.038, 7.356, 24.655], [1.034, 0.362, 24.649], [3.151, 8.516, 17.128], [8.453, 7.297, 18.554], [9.692, 8.849, 19.005], [10.166, 0.356, 23.174], [6.306, 0.487, 15.787], [3.039, 8.312, 12.026], [3.513, 8.356, 13.522], [10.44, 2.243, 14.923], [3.45, 3.435, 14.757], [1.316, 6.125, 12.455], [2.418, 0.673, 16.622], [0.35, 8.432, 16.696], [8.27, 7.386, 16.582], [7.17, 7.949, 15.678], [7.02, 9.332, 12.585], [8.859, 4.227, 15.156], [7.435, 1.285, 16.988], [8.799, 2.694, 13.098], [2.426, 3.381, 15.968], [5.826, 7.574, 16.282], [0.952, 5.802, 14.971], [4.766, 3.942, 15.103], [3.469, 5.98, 16.692], [2.676, 4.456, 13.692], [1.29, 5.169, 13.66], [6.653, 0.87, 18.286], [4.78, 7.486, 13.677], [1.262, 5.876, 18.055], [9.592, 3.345, 14.265], [6.309, 7.702, 12.717], [5.323, 0.398, 17.419]]}, "structure_after_r2SCAN": {"cell_angstrom": [10.5, 10.5, 30.0], "elements": "Si O O Si O O Si O O O O O O O O O O O Si Si O Si O O O O Si Si O O Si O O Si Si O Si O Si Si O O O O Si Si O O O O O O O Si Si O O O Si Si Si O O Si O O O Si O O O Si O Hf Hf O Hf O O O Hf O O Hf O O O O O O Hf Hf Hf O O O O Hf O Hf Hf O O Hf Hf O O Hf O Hf Hf O Hf O Hf O Hf O O O O O Hf O O Hf O O O Hf O O O O O O O O O O O Hf O Hf Ge O P O P O O O O P O O O O O O O O O O P P O O P Ge O", "tags": "110110010111001001101111011001000100010100000111100100100011011010001010111222122112212221121211222211121221122221121111221122121121211221221112111111111111111111111111111", "positions_angstrom": [[4.225, 0.847, 13.076], [3.4, 6.845, 9.75], [6.627, 9.704, 5.437], [9.316, 1.879, 11.754], [6.995, 6.158, 12.177], [6.718, 4.893, 7.631], [4.509, 2.993, 8.344], [5.877, 2.944, 9.21], [7.6, 8.615, 7.729], [0.11, 0.978, 12.151], [3.462, 2.202, 13.818], [6.738, 9.902, 9.936], [5.556, 5.339, 5.294], [1.045, 4.351, 5.954], [3.928, 9.541, 9.784], [8.348, 3.036, 8.294], [1.243, 9.675, 5.568], [7.611, 4.686, 10.16], [0.501, 6.177, 10.985], [0.204, 8.68, 6.344], [4.099, 9.844, 13.845], [6.716, 0.05, 11.446], [2.81, 0.564, 12.188], [0.704, 7.574, 10.216], [4.457, 6.346, 7.413], [7.955, 1.097, 11.464], [3.97, 8.128, 10.575], [7.862, 9.688, 6.514], [9.864, 2.401, 6.257], [0.985, 4.851, 10.213], [4.021, 10.445, 8.454], [7.293, 3.114, 5.846], [2.915, 6.08, 5.321], [0.73, 3.276, 9.89], [3.371, 5.82, 8.476], [4.822, 3.277, 6.764], [7.117, 3.914, 8.875], [9.224, 9.374, 9.862], [1.555, 5.878, 6.21], [7.945, 6.059, 10.906], [3.652, 4.265, 8.894], [3.831, 10.454, 5.333], [1.917, 5.953, 7.791], [3.85, 1.557, 8.543], [6.113, 4.17, 6.292], [1.521, 0.841, 11.308], [5.426, 7.816, 11.078], [9.478, 6.023, 11.43], [5.304, 0.79, 11.814], [1.891, 1.73, 6.186], [5.171, 9.845, 7.472], [1.794, 2.282, 10.589], [8.015, 0.734, 7.002], [0.844, 2.901, 6.691], [0.283, 9.619, 17.742], [9.223, 9.119, 5.836], [2.683, 10.059, 7.618], [0.941, 3.118, 8.304], [0.27, 9.015, 9.562], [7.786, 8.803, 9.342], [2.395, 0.167, 6.131], [2.492, 8.014, 14.392], [5.676, 1.213, 14.225], [8.362, 2.306, 6.823], [1.206, 10.169, 10.203], [4.749, 7.971, 5.414], [0.517, 7.113, 5.953], [4.431, 6.442, 5.799], [7.752, 7.285, 9.882], [0.293, 8.938, 7.951], [9.793, 2.827, 10.523], [5.069, 9.499, 5.873], [10.679, 3.875, 20.828], [0.683, 5.66, 19.912], [3.114, 4.498, 17.813], [4.12, 9.2, 22.736], [5.237, 7.451, 23.025], [6.602, 0.448, 24.497], [3.068, 1.261, 19.85], [4.118, 5.705, 22.737], [5.235, 0.45, 23.022], [6.626, 2.116, 18.978], [0.444, 4.076, 13.27], [7.9, 9.194, 24.126], [4.12, 2.202, 22.735], [1.236, 2.842, 18.303], [9.37, 5.697, 22.737], [6.646, 2.194, 22.539], [9.044, 0.444, 24.548], [2.314, 7.271, 20.261], [1.036, 1.973, 16.562], [2.652, 9.198, 24.13], [4.834, 7.444, 17.702], [3.796, 3.952, 24.549], [10.317, 0.533, 17.211], [5.122, 7.47, 20.97], [9.044, 3.943, 24.547], [5.234, 3.953, 23.023], [9.049, 7.446, 24.554], [7.897, 2.193, 24.123], [1.275, 2.22, 20.312], [6.84, 7.622, 18.941], [7.5, 9.711, 15.366], [2.649, 2.2, 24.125], [3.436, 10.478, 18.028], [1.353, 3.951, 24.499], [9.371, 9.194, 22.736], [1.057, 8.925, 20.493], [7.414, 7.495, 14.176], [10.488, 7.446, 23.028], [10.484, 3.945, 23.024], [1.4, 9.189, 22.546], [7.9, 5.695, 24.126], [7.349, 10.239, 18.778], [6.136, 9.112, 20.32], [3.801, 7.453, 24.556], [3.843, 5.878, 20.631], [10.379, 7.393, 20.901], [9.478, 5.786, 18.89], [5.428, 0.422, 20.852], [6.648, 9.192, 22.542], [6.608, 7.446, 24.499], [4.872, 2.315, 20.07], [4.54, 5.767, 18.795], [6.603, 3.949, 24.497], [2.649, 5.701, 24.129], [4.923, 4.066, 20.944], [1.396, 2.194, 22.541], [2.487, 4.501, 19.895], [1.973, 7.171, 16.271], [6.647, 5.696, 22.541], [0.41, 0.472, 20.822], [1.397, 5.694, 22.543], [4.226, 2.935, 18.303], [1.641, 9.78, 18.694], [3.795, 0.452, 24.547], [9.369, 2.193, 22.733], [4.662, 9.111, 18.991], [1.358, 7.445, 24.504], [1.354, 0.45, 24.498], [3.287, 8.598, 17.058], [8.686, 7.418, 18.371], [9.877, 8.961, 18.96], [10.485, 0.445, 23.024], [6.452, 0.618, 15.566], [3.088, 8.361, 11.987], [3.587, 8.429, 13.465], [10.327, 2.484, 15.041], [3.593, 3.502, 14.656], [1.413, 6.171, 12.394], [2.556, 0.766, 16.497], [0.482, 8.444, 16.69], [8.41, 7.623, 16.419], [7.318, 8.163, 15.503], [6.993, 9.349, 12.506], [8.924, 4.619, 14.839], [7.594, 1.426, 16.74], [8.888, 2.807, 13.046], [2.545, 3.462, 15.844], [5.965, 7.977, 16.178], [1.109, 5.84, 14.907], [4.916, 3.938, 15.069], [3.69, 6.102, 16.538], [2.883, 4.586, 13.614], [1.451, 5.212, 13.596], [6.858, 0.965, 18.047], [4.809, 7.502, 13.625], [1.503, 5.902, 17.918], [9.648, 3.553, 14.176], [6.329, 7.7, 12.646], [5.504, 0.492, 17.206]]}, "run_times": ["melt and quench of 2 cells with the learned potential PET-MAD, 64 runs (171 atoms): 2,592 to 8,457 s each on 4 vCPUs (AMD EPYC, Intel Xeon).", "r²SCAN relaxation, 127 runs (171 atoms): 116 to 1,870 s each on 16 vCPUs (AMD EPYC, Intel Xeon).", "HSE06 single point, 4 runs (171 atoms): 499 to 594 s each on 16 vCPUs (AMD EPYC)."]}